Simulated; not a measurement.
{"formula": "YCuAs2", "space_group": "P4/nmm", "property": "electric field gradients and quadrupole couplings", "method": {"name": "r²SCAN", "program": "dft", "known_error": "In our tests on 74 crystals, 83 quadrupole couplings of various elements lay typically 10% from the measured ones, and within 25% four times in five, though small ones can be far off."}, "notes": ["The gradients are for atoms at rest. Vzz is the tensor's principal value of largest size. A coupling is the size of eQVzz/h, for the isotope's tabulated quadrupole moment Q (Stone, IAEA, INDC(NDS)-0833, 2021). A site's number counts its element's sites in the structure's order."], "caution": "Some of these results are doubtful; see the notes after them.", "structure": {"origin_choice": 2, "cell": {"a": 3.884, "c": 9.926}, "sites": [["Y", "2c", 0.25, 0.25, 0.2643], ["Cu", "2a", 0.75, 0.25, 0], ["As", "2b", 0.75, 0.25, 0.5], ["As", "2c", 0.25, 0.25, 0.8428]], "relaxed_in": "r²SCAN", "starting_structure": "a measured one from the Crystallography Open Database"}, "values": {"sites": {"Y": {"Vzz_1e21_V_per_m2": 1.29, "asymmetry": 0.0}, "Cu": {"Vzz_1e21_V_per_m2": 0.95, "asymmetry": 0.0, "Vzz_axis": "along c", "isotope": "63Cu", "quadrupole_coupling_size_MHz": 5.04, "highest_NQR_line_MHz": 2.52}, "As1": {"Vzz_1e21_V_per_m2": -29.1, "asymmetry": 0.0, "isotope": "75As", "quadrupole_coupling_size_MHz": 219, "highest_NQR_line_MHz": 110}, "As2": {"Vzz_1e21_V_per_m2": 2.27, "asymmetry": 0.0, "isotope": "75As", "quadrupole_coupling_size_MHz": 17.1, "highest_NQR_line_MHz": 8.55}}}, "ground_state": {"method": "r²SCAN", "program": "dft", "energy_above_hull_meV_per_atom": 0, "magnetic_order": "none"}, "notes_on_the_results": {"notes": ["By Löwdin's projections, Cu's d orbitals hold 9.75 electrons, and dxy + dx²−y² − (dxz + dyz)/2 − dz² is +0.03, with z along the axis of Vzz. These counts move charge from anions to cations, so they compare only between sites with like neighbours, and to about 0.03 electron. A positive imbalance makes Vzz more positive, but uneven p orbitals, which aren't counted, often outweigh it.", "At Y, As1 and As2, a coarser mesh of k-points may change the gradient by up to a quarter, or by 0.04 × 10²¹ V/m² where it is small."]}, "run_times": {"this_property": ["r²SCAN single point with electric field gradients (8 atoms, 2,700 k-points): 11 s on 16 vCPUs (AMD EPYC).", "r²SCAN single point with electric field gradients (8 atoms, 1,280 k-points): 18 s on 4 vCPUs (AMD EPYC).", "r²SCAN single point (8 atoms, 588 k-points): 12 s on 4 vCPUs (AMD EPYC).", "Together these used 4.9 vCPU-minutes."]}}